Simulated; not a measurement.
{"series": "Guests making the same hops into vacancies of amorphous MoN, in which only the guest changes", "guest": "Ge", "host": "amorphous MoN", "what": "One Ge atom on a site of Mo, hopping into a vacancy of that site's element beside it. A real glass needn't diffuse by vacancies, which can close up, above all when it's warm.", "method": "Plane-wave PAW DFT in our DFT code, in neutral cells at the host's own lattice, with a Gaussian smearing of 0.1 eV and no vibrational terms. r²SCAN relaxed the atoms to about 0.025 eV/Å, and ran climbing-image elastic bands to 0.06, at the one k-point (¼, ¼, ¼) and without the program's default test that a top has only one unstable direction. Its energies are single points with a search for lower electronic states, on a shifted 2×2×2 mesh, with a smooth cutoff centred on 510 eV, and are extrapolated to no smearing. PBEsol and RPBE have the same structures, scaled to the host's volume in that functional, with no relaxation or search of their own, so a very low barrier can come out negative. They start from r²SCAN's state, or for a foreign guest from V to Ni afresh, with a moment on it.", "search": "The learned potential PET-MAD-S 1.6 tried 24 random vacancies, each with up to three of its nearest like atoms. 24 stayed open at both ends of a hop with a barrier, and each took its easiest such hop. r²SCAN ran 12 of them for the host's own atom, and these are among those that it confirmed. So they aren't a fair sample of all its sites, and probably favour that atom over a guest. A guest starts from that atom's band. The potential also relaxed three bowed paths for it, and r²SCAN ran the lowest that went another way, if that was about as low. Other neighbours' hops, and the vacancy's way back round the guest, weren't tried.", "definitions": "The substitution energy is that of exchanging a host atom for the guest, with both elements as reservoirs. It and the binding count from any lower state to which the host relaxed once its atom was put back (host_settled_by_eV). A vacancy's formation energy is against its own element too. The binding is positive where the guest makes the vacancy cheaper to form. The barrier is the path's top over its start. The activation over the host's own atom is the guest's barrier, less that atom's on the same hop and less the binding. An element's reference is its crystal, relaxed in each functional: diamond-type Ge; body-centred cubic Mo. A rate is (kT/h) exp(−barrier/kT), with that prefactor assumed, for a guest that is already at the start. It ignores the hop back, and so is no rate of diffusion. Neighbours lie within 0.45 Å of the sum of the two covalent radii. Charges and volumes are Bader's, and are null where the program warned of unstable basins at or beside the guest, and for Be, whose charges proved erratic. Moments are Hirshfeld's, and in a host that is otherwise no magnet a small one on the cell alone may be an artefact. atoms_near lists those within 3.6 Å of the guest, by their x, y and z from it in Å. band is at the one k-point, and gives each image's distance of the guest from its start in Å, and its energy in eV. Of the other bands, an unfinished one was usually stopped as too high, so its top is no saddle, and one to no well ends under 0.05 eV below its top. band's_warnings are the program's own codes. estimated_change_at_a_relaxed_volume_eV comes from the pressures and the bulk modulus, and isn't included in any value.", "lab_check": "This sort of host hasn't been checked. In metallic glasses, changes between guests in the main method's mean activation over the host's own atom missed those in measured activation energies of diffusion by 105% of their size.", "known_errors": "Sites differ, and one guest's barriers in one host scatter by a median 60% of their mean. A missed path leaves a barrier too high. Twice as many bowed paths from another seed moved 48 barriers by a mean of 0.000 eV (0.0% of their mean size). Going from the one k-point to the mesh moved 1309 barriers of voids and vacancies by a mean of 0.05 eV (5% of their mean size), and a 3×3×3 mesh then moved 16 voids' barriers by a mean of 0.02 eV (1% of their mean size). VASP's r²SCAN, on the same structures, differed from 23 barriers by a mean of 0.005 eV (0.5% of their mean size). The test of a top's order left 13 voids' barriers unchanged, 12 of them in metallic glasses. Three more, in trial cells of nitrides, gave no comparison, as the repeat found a lower start. No larger cell was tried.", "the_host": {"cells": "3 periodic cells with no surface, chosen from four or five for a low energy and no strong Bragg peak, though so small a cell can be partly ordered or demixed. Learned potentials quenched them from the melt (NEP89, under 1 GPa, at about 400 K/ps; PET-MAD-S 1.6 at about 200 K/ps), with springs to keep hot anions from pairing. The learned PET-MAD-S 1.6 annealed each briefly and kept whichever of 430 or more local disturbances, swaps of unlike atoms among them, lowered it, and r²SCAN relaxed it to about zero stress. Such a glass can still settle further, and a deposited film can be more porous, less pure or crystalline.", "atoms_in_a_cell": {"Mo": 56, "N": 56}, "in_r²SCAN_without_spin": {"density_g_cm3": 7.95, "one_cell's_rough_bulk_modulus_GPa": 240, "states_at_the_Fermi_level_per_eV_and_atom": 0.39, "mean_Bader_charges_e": {"Mo": 1.4, "N": -1.4}}}, "over_the_hops": {"on_Mo_sites": {"substitution_energy_eV": {"count": 4, "mean": {"r²SCAN": 2.28, "PBEsol": 2.17, "RPBE": 2.16}, "r²SCAN's_range": [1.19, 2.86], "r²SCAN's_standard_error": 0.38, "methods'_agreement_beyond_0.05_eV": {"on_each_member's_sign": {"agree": 4, "disagree": 0}, "on_each_pair's_order": {"agree": 6, "disagree": 0}}}, "binding_to_the_vacancy_eV": {"count": 3, "mean": {"r²SCAN": 0.46, "PBEsol": 0.45, "RPBE": 0.39}, "r²SCAN's_range": [0.24, 0.82], "r²SCAN's_standard_error": 0.18, "methods'_agreement_beyond_0.05_eV": {"on_each_member's_sign": {"agree": 3, "disagree": 0}, "on_each_pair's_order": {"agree": 3, "disagree": 0}}}, "barrier_eV": {"count": 4, "mean": {"r²SCAN": 0.54, "PBEsol": 0.56, "RPBE": 0.47}, "r²SCAN's_range": [0.14, 0.75], "r²SCAN's_standard_error": 0.14, "methods'_agreement_beyond_0.05_eV": {"on_each_member's_sign": {"agree": 4, "disagree": 0}, "on_each_pair's_order": {"agree": 5, "disagree": 0, "too_close_to_tell": 1}}}, "activation_over_the_host's_own_atom_eV": {"count": 3, "mean": {"r²SCAN": -1.37, "PBEsol": -1.37, "RPBE": -1.29}, "r²SCAN's_range": [-1.4, -1.35], "r²SCAN's_standard_error": 0.02, "methods'_agreement_beyond_0.05_eV": {"on_each_member's_sign": {"agree": 3, "disagree": 0}, "on_each_pair's_order": {"agree": 0, "disagree": 2, "too_close_to_tell": 1}}}}}, "hops": [{"hop": 1, "cell": 1, "between_sites_of": "Mo", "no_binding": "Beside the vacancy the guest led to an arrangement that is lower for the host's own atom too, and that gain would count as binding.", "doubts": ["Some of these results are doubtful; see the notes after them."], "barrier_eV": {"r²SCAN": 0.75, "PBEsol": 0.81, "RPBE": 0.72}, "end_over_start_eV": {"r²SCAN": -0.04, "PBEsol": 0.05, "RPBE": -0.12}, "substitution_energy_eV": {"r²SCAN": 2.78, "PBEsol": 2.62, "RPBE": 2.69}, "barrier_of_the_host's_own_atom_eV": {"r²SCAN": 0.97, "PBEsol": 1.08, "RPBE": 1.12}, "vacancy's_formation_energy_with_no_guest_eV": {"PBEsol": 2.92, "RPBE": 2.32}, "log10_of_the_hop's_rate_per_s": {"100 °C": {"r²SCAN": 2.8, "PBEsol": 2.0, "RPBE": 3.1, "spread": 1.1}, "400 °C": {"r²SCAN": 7.5, "PBEsol": 7.1, "RPBE": 7.7, "spread": 0.6}}, "in_r²SCAN": {"with_no_vacancy": {"distance_from_the_site_Å": 0.4, "neighbours": {"Mo": {"count": 7, "shortest_Å": 2.67, "mean_Å": 2.82}, "N": {"count": 2, "shortest_Å": 1.96, "mean_Å": 1.96}}, "charge_e": 0.66, "volume_Å³": 12.7, "moment_μB": 0.0}, "at_the_start": {"neighbours": {"Mo": {"count": 6, "shortest_Å": 2.63, "mean_Å": 2.84}, "N": {"count": 2, "shortest_Å": 1.93, "mean_Å": 1.96}}, "charge_e": 0.74, "volume_Å³": 13.7, "moment_μB": 0.0}, "at_the_top": {"neighbours": {"Mo": {"count": 6, "shortest_Å": 2.62, "mean_Å": 2.83}, "N": {"count": 2, "shortest_Å": 1.95, "mean_Å": 1.97}}, "charge_e": 0.72, "volume_Å³": 13.7, "moment_μB": 0.0, "cell's_moment_μB": 0.1, "atoms_near": "N 0.40 1.81 -0.62; N 1.42 -0.97 -1.00; Mo 0.51 -0.10 2.57; N -1.57 -2.06 -0.57; Mo -1.04 1.41 -2.01; N 0.72 -2.02 1.67; Mo -2.72 -0.34 -0.08; Mo 2.49 -1.27 0.84; Mo 1.83 2.18 0.84; N 0.35 1.94 2.24; Mo 0.65 -0.62 -2.96; N -2.65 1.46 -0.92; Mo -1.83 -1.37 -2.47; Mo -1.00 -3.18 1.07; N 3.39 0.71 0.56; Mo 3.17 0.44 -1.44"}, "moving_most_across_the_top": "Mo, 5.5 Å from the guest", "at_the_end": {"neighbours": {"Mo": {"count": 7, "shortest_Å": 2.67, "mean_Å": 2.91}, "N": {"count": 3, "shortest_Å": 1.92, "mean_Å": 1.97}}, "charge_e": 1.07, "volume_Å³": 11.7, "moment_μB": 0.0}, "jump_Å": 2.68, "neighbours_left_behind": 6, "other_atoms_that_moved_over_1_Å": ["Mo 1.2"], "band": [[0.0, 0.0], [0.0, 0.75], [0.1, 0.43], [0.2, 0.44], [0.4, 0.44], [1.3, 0.18], [1.6, -0.25], [1.6, 0.01], [1.7, 0.23], [2.3, 0.37], [2.7, -0.16]], "band's_warnings": ["neb_end_point"], "moved_with_spin": false, "rise_in_the_cell's_pressure_from_start_to_top_GPa": -0.08, "estimated_change_at_a_relaxed_volume_eV": {"barrier": 0.0}}, "notes_on_the_results": {"doubts": ["The motion across the top is chiefly that of other atoms, so the barrier of the hopping atom's own step may differ."]}}, {"hop": 2, "cell": 1, "between_sites_of": "Mo", "barrier_eV": {"r²SCAN": 0.14, "PBEsol": 0.24, "RPBE": 0.16}, "end_over_start_eV": {"r²SCAN": -0.94, "PBEsol": -0.73, "RPBE": -0.82}, "substitution_energy_eV": {"r²SCAN": 2.86, "PBEsol": 2.84, "RPBE": 2.83}, "binding_to_the_vacancy_eV": {"r²SCAN": 0.33, "PBEsol": 0.47, "RPBE": 0.4}, "activation_over_the_host's_own_atom_eV": {"r²SCAN": -1.36, "PBEsol": -1.33, "RPBE": -1.41}, "barrier_of_the_host's_own_atom_eV": {"r²SCAN": 1.17, "PBEsol": 1.1, "RPBE": 1.17}, "vacancy's_formation_energy_with_no_guest_eV": {"r²SCAN": 1.93, "PBEsol": 2.22, "RPBE": 1.52}, "log10_of_the_hop's_rate_per_s": {"100 °C": {"r²SCAN": 11.0, "PBEsol": 9.6, "RPBE": 10.8, "spread": 1.4}, "400 °C": {"r²SCAN": 12.1, "PBEsol": 11.3, "RPBE": 12.0, "spread": 0.8}}, "in_r²SCAN": {"with_no_vacancy": {"distance_from_the_site_Å": 0.3, "neighbours": {"Mo": {"count": 6, "shortest_Å": 2.92, "mean_Å": 2.99}, "N": {"count": 5, "shortest_Å": 1.86, "mean_Å": 1.97}}, "charge_e": 2.05, "volume_Å³": 7.5, "moment_μB": 0.0}, "at_the_start": {"neighbours": {"Mo": {"count": 4, "shortest_Å": 2.96, "mean_Å": 3.04}, "N": {"count": 5, "shortest_Å": 1.86, "mean_Å": 2.05}}, "charge_e": 1.89, "volume_Å³": 9.0, "moment_μB": 0.0}, "at_the_top": {"neighbours": {"Mo": {"count": 3, "shortest_Å": 2.94, "mean_Å": 3.04}, "N": {"count": 3, "shortest_Å": 1.82, "mean_Å": 1.85}}, "charge_e": 1.89, "volume_Å³": 10.5, "moment_μB": 0.0, "atoms_near": "N -1.65 0.64 0.41; N 0.93 -1.58 0.34; N 1.31 1.14 -0.70; N -1.50 -1.65 -1.41; N 0.24 1.94 1.86; Mo 2.64 -1.09 -0.72; N 1.53 -1.16 -2.36; Mo -2.83 -1.13 0.01; N -0.82 1.04 -2.82; Mo -1.44 2.68 0.72; Mo 1.17 2.95 0.39; Mo 0.60 2.41 -2.26; N 0.76 -0.87 3.18; Mo 1.96 -2.00 2.04; Mo 0.04 -2.46 -2.52; N -2.49 -1.78 1.77"}, "moving_most_across_the_top": "the guest", "at_the_end": {"neighbours": {"Mo": {"count": 4, "shortest_Å": 3.0, "mean_Å": 3.06}, "N": {"count": 4, "shortest_Å": 1.87, "mean_Å": 1.9}}, "charge_e": 1.93, "volume_Å³": 9.7, "moment_μB": 0.0}, "jump_Å": 2.23, "neighbours_left_behind": 7, "other_atoms_that_moved_over_1_Å": [], "band": [[0.0, 0.0], [0.2, 0.03], [0.5, 0.07], [0.8, 0.24], [1.1, -0.07], [1.4, -0.52], [1.3, -0.58], [1.3, -0.6], [1.7, -0.49], [2.0, -0.68], [2.2, -0.8]], "moved_with_spin": false, "rise_in_the_cell's_pressure_from_start_to_top_GPa": 0.47, "estimated_change_at_a_relaxed_volume_eV": {"barrier": 0.01}}}, {"hop": 3, "cell": 2, "between_sites_of": "Mo", "doubts": ["Some of these results are doubtful; see the notes after them."], "barrier_eV": {"r²SCAN": 0.68, "PBEsol": 0.65, "RPBE": 0.52}, "end_over_start_eV": {"r²SCAN": 0.67, "PBEsol": 0.64, "RPBE": 0.5}, "substitution_energy_eV": {"r²SCAN": 1.19, "PBEsol": 1.02, "RPBE": 1.07}, "binding_to_the_vacancy_eV": {"r²SCAN": 0.24, "PBEsol": 0.08, "RPBE": 0.19}, "activation_over_the_host's_own_atom_eV": {"r²SCAN": -1.35, "PBEsol": -1.31, "RPBE": -1.32}, "barrier_of_the_host's_own_atom_eV": {"r²SCAN": 1.79, "PBEsol": 1.87, "RPBE": 1.65}, "vacancy's_formation_energy_with_no_guest_eV": {"r²SCAN": 1.06, "PBEsol": 1.34, "RPBE": 0.83}, "log10_of_the_hop's_rate_per_s": {"100 °C": {"r²SCAN": 3.7, "PBEsol": 4.2, "RPBE": 5.8, "spread": 2.1}, "400 °C": {"r²SCAN": 8.0, "PBEsol": 8.3, "RPBE": 9.2, "spread": 1.2}}, "host_settled_by_eV": {"r²SCAN": 0.22}, "in_r²SCAN": {"with_no_vacancy": {"distance_from_the_site_Å": 0.7, "neighbours": {"Mo": {"count": 6, "mean_Å": 2.86}, "N": {"count": 2, "shortest_Å": 1.92, "mean_Å": 1.98}}, "charge_e": 0.65, "volume_Å³": 13.5, "moment_μB": 0.0, "cell's_moment_μB": 0.3}, "at_the_start": {"neighbours": {"Mo": {"count": 4, "shortest_Å": 2.78, "mean_Å": 2.9}, "N": {"count": 2, "shortest_Å": 1.94, "mean_Å": 2.07}}, "charge_e": 0.67, "volume_Å³": 16.2, "moment_μB": 0.0, "cell's_moment_μB": 0.2, "atoms_near": "N 0.78 -1.36 -1.15; N -0.71 0.66 -1.98; N -0.62 2.35 0.30; N -0.69 -2.42 0.88; Mo 1.19 2.20 1.20; Mo -2.22 -1.11 1.43; Mo -2.52 -0.20 -1.45; Mo 0.19 2.56 -1.61; N 2.32 -1.72 1.24; N -2.91 0.74 0.95; Mo -1.68 1.91 1.98; Mo -0.17 -1.17 -3.03; Mo 0.04 -3.22 -0.85; Mo 2.65 -1.99 -0.70; N 1.84 0.77 2.92; Mo 3.23 1.18 -1.05"}, "at_the_top": {"neighbours": {"Mo": {"count": 8, "shortest_Å": 2.73, "mean_Å": 2.94}, "N": {"count": 2, "shortest_Å": 1.95, "mean_Å": 1.99}}, "charge_e": 0.71, "volume_Å³": 15.1, "moment_μB": 0.0}, "moving_most_across_the_top": "Mo, 7.0 Å from the guest", "at_the_end": {"neighbours": {"Mo": {"count": 8, "shortest_Å": 2.73, "mean_Å": 2.93}, "N": {"count": 2, "shortest_Å": 1.95, "mean_Å": 1.99}}, "charge_e": 0.7, "volume_Å³": 15.1, "moment_μB": 0.0}, "jump_Å": 2.49, "neighbours_left_behind": 4, "other_atoms_that_moved_over_1_Å": [], "band": [[0.0, 0.0], [0.2, 0.13], [0.7, 0.17], [0.9, 0.14], [1.7, -0.17], [1.9, -0.14], [2.0, 0.06], [2.3, 0.24], [2.4, 0.61], [2.5, 0.67], [2.5, 0.67]], "band's_warnings": ["neb_end_point"], "other_bands'_tops_eV": ["0.67 (to no well)"], "moved_with_spin": false, "rise_in_the_cell's_pressure_from_start_to_top_GPa": 0.55, "estimated_change_at_a_relaxed_volume_eV": {"barrier": 0.0}}, "notes_on_the_results": {"doubts": ["The motion across the top is chiefly that of other atoms, so the barrier of the hopping atom's own step may differ.", "The end lies under 0.05 eV below the top, on the band or in the single points, so the guest may fall straight back."]}}, {"hop": 4, "cell": 3, "between_sites_of": "Mo", "barrier_eV": {"r²SCAN": 0.57, "PBEsol": 0.54, "RPBE": 0.5}, "end_over_start_eV": {"r²SCAN": -0.29, "PBEsol": -0.69, "RPBE": -0.23}, "binding_to_the_vacancy_eV": {"r²SCAN": 0.82, "PBEsol": 0.81, "RPBE": 0.58}, "activation_over_the_host's_own_atom_eV": {"r²SCAN": -1.4, "PBEsol": -1.46, "RPBE": -1.16}, "barrier_of_the_host's_own_atom_eV": {"r²SCAN": 1.16, "PBEsol": 1.19, "RPBE": 1.07}, "vacancy's_formation_energy_with_no_guest_eV": {"PBEsol": 1.6, "RPBE": 0.71}, "log10_of_the_hop's_rate_per_s": {"100 °C": {"r²SCAN": 5.2, "PBEsol": 5.5, "RPBE": 6.2, "spread": 1.0}, "400 °C": {"r²SCAN": 8.9, "PBEsol": 9.1, "RPBE": 9.4, "spread": 0.5}}, "in_r²SCAN": {"with_no_vacancy": {"distance_from_the_site_Å": 0.3, "neighbours": {"Mo": {"count": 5, "shortest_Å": 2.51, "mean_Å": 2.85}, "N": {"count": 3, "shortest_Å": 1.9, "mean_Å": 1.94}}, "charge_e": 1.31, "volume_Å³": 11.0, "moment_μB": 0.0}, "at_the_start": {"neighbours": {"Mo": {"count": 4, "shortest_Å": 2.56, "mean_Å": 2.89}, "N": {"count": 3, "shortest_Å": 1.86, "mean_Å": 1.89}}, "charge_e": 1.43, "volume_Å³": 11.4, "moment_μB": 0.0}, "at_the_top": {"neighbours": {"Mo": {"count": 3, "shortest_Å": 2.97, "mean_Å": 2.99}, "N": {"count": 3, "shortest_Å": 1.82, "mean_Å": 1.85}}, "charge_e": 1.7, "volume_Å³": 11.5, "moment_μB": 0.0, "cell's_moment_μB": 0.5, "atoms_near": "N -0.78 -0.64 -1.52; N 1.41 -0.24 1.18; N -1.04 0.83 1.34; N -1.46 -1.79 0.94; Mo 0.32 0.73 2.86; N 1.90 2.27 0.30; Mo -2.62 -1.27 -0.67; Mo -1.19 1.27 -2.46; N -1.67 2.48 -0.83; Mo 0.54 2.89 -1.30; N 0.70 1.19 -2.97; N 1.94 -1.65 -2.13; Mo -2.22 2.43 1.07; Mo 2.81 1.01 1.77; N 0.23 -3.45 -0.42; Mo 0.31 -1.11 -3.30; Mo -2.72 -0.58 2.13"}, "moving_most_across_the_top": "the guest", "at_the_end": {"neighbours": {"Mo": {"count": 4, "shortest_Å": 2.86, "mean_Å": 3.09}, "N": {"count": 4, "shortest_Å": 1.88, "mean_Å": 1.9}}, "charge_e": 2.04, "volume_Å³": 8.8, "moment_μB": 0.0, "cell's_moment_μB": 0.7}, "jump_Å": 2.18, "neighbours_left_behind": 4, "other_atoms_that_moved_over_1_Å": ["Mo 1.3"], "band": [[0.0, 0.0], [0.1, 0.05], [0.6, 0.58], [1.2, 0.06], [1.7, -0.11], [1.9, -0.27], [1.8, -0.5], [1.8, -0.45], [1.9, -0.36], [2.1, -0.13], [2.2, -0.29]], "band's_warnings": ["neb_end_point"], "moved_with_spin": false, "rise_in_the_cell's_pressure_from_start_to_top_GPa": 0.43, "estimated_change_at_a_relaxed_volume_eV": {"barrier": 0.0}}}], "run_times": ["r²SCAN relaxations and elastic bands in our DFT code, for a hop into a vacancy, 8 runs (111 atoms): 35 to 167 s each on one H100.", "searches for lower electronic states, and single points in r²SCAN, PBEsol and RPBE, in our DFT code, 6 runs (111 to 112 atoms): 28 to 104 s each on one H200.", "a search for paths on the learned potential PET-MAD-S 1.6, 4 runs (111 atoms): 813 to 867 s each on 4 vCPUs (Intel Xeon).", "searches for lower electronic states, and single points in r²SCAN, PBEsol and RPBE, in our DFT code, 10 runs (111 to 112 atoms): 33 to 127 s each on one H100.", "r²SCAN relaxations in our DFT code, of a guest on the host's site, 4 runs (112 atoms): 183 to 405 s each on 8 vCPUs (AMD EPYC 9755).", "r²SCAN relaxation of an element's crystal in our DFT code, 2 runs (1 to 2 atoms): 7 to 9 s each on 8 vCPUs (AMD EPYC).", "PBEsol relaxation of an element's crystal in our DFT code, 2 runs (1 to 2 atoms): 6 to 7 s each on 8 vCPUs (AMD EPYC).", "RPBE relaxation of an element's crystal in our DFT code, 2 runs (1 to 2 atoms): 6 to 7 s each on 8 vCPUs (AMD EPYC)."]}